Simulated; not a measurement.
{"formula": "GaBi", "space_group": "C2/m", "property": "orbital make-up of the electronic states", "method": {"name": "r²SCAN+rVV10, with Löwdin's projections of the states", "program": "our DFT code", "known_error": "In our tests on 61 crystals, our DFT code and VASP agreed within 0.05 eV on a centre and 1 point on a share nine times in ten, but another choice of orbitals often changes a share by 10 to 60% of itself, and typically moves a centre by 0.1 eV, or by 0.3 for an early metal's d and 0.7 for a metal's p."}, "notes": ["Our DFT code projects the states on free atoms' orbitals, made orthogonal by Löwdin's method, and our own script averages over energy, so counts and shares are approximate.", "A shell's centre is the mean energy of the middle 80% of its filled states, over all its element's atoms, and its marks are the means around their 10% and 90% points. Its count includes its share of the bonds, so a formally empty shell has one too.", "Energies are from the Fermi level, and states are counted down to −17 eV. A shell may have gaps between its marks, so its centre is a mean and needn't be a level. Weight in a distant band can pull a mark far out, and the centre too.", "Densities of states are of both spins, and are converged to about 5%, except beside narrow peaks and in dips. Those at the Fermi level are averaged over about 0.1 eV, so beside a steep edge they take in its tail.", "The rest of the states lies in shells that aren't named, such as most elements' outer s, or in no orbital, as between the atoms.", "These states are calculated without spin–orbit coupling, which would split Bi 6p.", "The remaining notes are on the crystal's structure and ground state.", "The crystal's structure is within 0.1 Å of space group Immm."], "caution": "The crystal's structure or ground state is in some doubt; see the notes after the results.", "values": {"filled_shells": {"Ga 4s": {"electrons_per_atom": 1.3, "centre_eV": -5.49, "lower_mark_eV": -9.8, "upper_mark_eV": -1.2}, "Ga 4p": {"electrons_per_atom": 1.8, "centre_eV": null, "lower_mark_eV": null, "upper_mark_eV": -0.7}, "Bi 6s": {"electrons_per_atom": 1.8, "centre_eV": -10.78, "lower_mark_eV": -12.6, "upper_mark_eV": -5.4}, "Bi 6p": {"electrons_per_atom": 3.0, "centre_eV": -2.73, "lower_mark_eV": -7.0, "upper_mark_eV": -0.6}}, "states_at_the_fermi_level_per_eV_per_atom": 0.4, "mean_states_per_eV_per_atom_in_ranges_from_the_fermi_level": {"−1.5 to 0 eV": 0.49, "−0.3 to 0 eV": 0.44, "0 to 0.3 eV": 0.38, "0 to 1.5 eV": 0.44}, "shares_at_the_fermi_level_percent": {"Bi 6p": 53, "Ga 4p": 27, "Ga 4s": 13, "Bi 6s": 5, "the rest": 2}, "states_at_the_fermi_level_per_eV_per_atom_of_its_element": {"Ga 4s": 0.099, "Ga 4p": 0.21, "Bi 6s": 0.038, "Bi 6p": 0.42}}, "structure": {"cell": {"a": 20.054, "b": 3.215, "c": 3.311, "beta": 99.08}, "sites": [["Ga", "4i", 0.2123, 0, 0.214], ["Bi", "4i", 0.0851, 0, 0.5898]], "relaxed_in": "r²SCAN+rVV10", "starting_structure": "a calculated one from the Alexandria database"}, "ground_state": {"method": "r²SCAN+rVV10", "program": "our DFT code", "energy_above_hull_meV_per_atom": 122, "magnetic_order": "none"}, "notes_on_the_results": {"notes": ["Part of Ga 4p lies far down, among the s bands, which pull its lower mark down to −10.4 eV, and can pull its centre too, which comes out at −4.19 eV, so neither is given as a value.", "Within 1.5 eV of the Fermi level the density of states, per eV and atom and averaged over about 0.1 eV, is highest (0.58) at −1.05 eV. Within 1.5 eV of the Fermi level it is lowest (0.38) at +0.10 eV.", "The remaining notes are on the crystal's structure and ground state.", "The crystal's relaxation began in space group P-1 with 4 atoms in the primitive cell, and ended within 0.03 Å of the higher symmetry of space group C2/m.", "Another structure of this formula, one from the Materials Project in space group F-43m, lies 118 meV per atom below the crystal."]}, "run_times": {"this_property": ["Our DFT code, r²SCAN+rVV10 single point with density of states (4 atoms, 484 k-points, 2,940-point k-mesh for the density of states): 30 s on 16 vCPUs (AMD EPYC)."]}}